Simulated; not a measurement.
{"formula": "Ag2BeGeS4", "space_group": "I-4", "property": "quasiparticle band gap", "method": {"name": "G₀W₀ from r²SCAN with the DFT code's correction for the incomplete basis, without phonons or spin–orbit coupling, but for the values that name the coupling", "program": "The DFT code, with the basis correction from", "known_error": "In our tests on 29 compounds of Ag, G₀W₀ from r²SCAN with the basis correction and the self-energy's diagonal alone missed 16 measured band gaps by 0.2 eV on average (by 7% in the median) and by 0.4 at worst, and was too wide in 4 and too narrow in 12. It lay from 0.27 eV below to 0.70 eV above the 13 measured optical gaps, which excitons can lower, and differed from them by 9% in the median. Spin–orbit coupling was included in those tests."}, "notes": ["For the gap with spin–orbit coupling, each band edge is moved as the coupling moves it in r²SCAN.", "Excitons absorb light below this gap: by some tens of meV in a covalent semiconductor, by up to several tenths of an eV in an oxide, and by 1 to 4 eV where molecular ions or separate groups, such as NO₂⁻ or VO₄³⁻, hold them.", "Coordinates of k are in the reciprocal axes of the conventional cell."], "caution": "Some of these results are doubtful; see the notes after them.", "structure": {"cell": {"a": 5.67, "c": 9.837}, "sites": [["Ag", "2a", 0, 0, 0], ["Ag", "2c", 0, 0.5, 0.25], ["Be", "2b", 0, 0, 0.5], ["Ge", "2d", 0, 0.5, 0.75], ["S", "8g", 0.194, 0.2426, 0.6193]], "relaxed_in": "r²SCAN", "starting_structure": "a calculated one, made by putting other elements into a structure from the Materials Project or the Crystallography Open Database and relaxing it with the learned potential PET-OMat"}, "values": {"band_gap_eV": 2.99, "gap_type": "direct, or nearly so", "valence_top_at": "Γ", "conduction_bottom_at": "Γ", "least_direct_gap_eV": 2.99, "numerical_error_eV": 0.25, "quasiparticle_weight_at_valence_top": 0.77, "quasiparticle_weight_at_conduction_bottom": 0.79, "gap_between_the_same_states_in_r²SCAN_eV": 1.96, "gap_between_the_same_states_with_bare_exchange_eV": 9.3, "band_gap_with_spin_orbit_eV": 2.98, "least_direct_gap_with_spin_orbit_eV": 2.98}, "ground_state": {"method": "r²SCAN", "program": "dft", "energy_above_hull_meV_per_atom": 0, "band_gap_eV": 1.96, "magnetic_order": "none"}, "notes_on_the_results": {"notes": ["Other k-points, in another valley or along a flat band, lie so near an edge in energy that whether the gap is direct is too close to tell. Taken at face value, the valence band is 0.05 eV lower at a point near k = (0.6, 0, 0) than at Γ.", "On 32 k-points, with the screening and the empty bands cut off at 100 eV, G₀W₀'s gap is an unconverged 2.70 eV between the final edge states. Extrapolating the mesh, from 16 and 32 points, changes that by +0.03 eV. The DFT code's own correction for the incomplete basis, taken from two further runs on that finer mesh, one without it and one with it and with the program's own choice of bands and screening cutoff, changes it by +0.26 eV. The numerical error is about ±0.25 eV, mostly from the basis. The basis's share of that error isn't measured for this crystal, but is taken as 40% of the correction, and at least 0.25 eV.", "The compact d levels of Ag converge very slowly with the basis in GW, so where they form a band edge, the gap rests on the DFT code's correction for that basis, and may be off by a few tenths of an eV.", "Spin–orbit coupling changes r²SCAN's gap by under 0.02 eV.", "As is usual, this G₀W₀ takes only the self-energy's diagonal, and linearises the quasiparticle equation. The weights Z are from the runs without the basis correction.", "The DFT code gives the quasiparticle levels and their correction for the basis, and our own scripts extrapolate them in k-points and interpolate them onto a denser mesh of k-points."]}, "run_times": {"this_property": ["G₀W₀@r²SCAN quasiparticle energies with their ground state, 2 runs (8 atoms, 398 bands, 100 eV screening cutoff): 14 s (16 k-points) and 23 s (32 k-points) on 4 vCPUs (AMD EPYC).", "r²SCAN single point with band energies (8 atoms, 4×4×4 k-mesh, bands at 6 k-points): 8 s on 4 vCPUs (AMD EPYC).", "G₀W₀@r²SCAN quasiparticle energies without the basis correction, with their ground state (8 atoms, 32 k-points, 398 bands, 100 eV screening cutoff): 53 s on 4 vCPUs (Intel Xeon).", "G₀W₀@r²SCAN quasiparticle energies with the basis correction, with their ground state (8 atoms, 32 k-points, 248 bands, 101 eV screening cutoff): 59 s on 4 vCPUs (Intel Xeon).", "r²SCAN+SOC single point with band energies (8 atoms, 4×4×4 k-mesh, with a search for the band edges over many further k-points): 9 s on 16 vCPUs (AMD EPYC).", "Together these used 13 vCPU-minutes."]}}